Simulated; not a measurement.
{"film": "organosilicate glass (SiCOH) with CH₂ as a quarter of its bridges", "guest": "Ta", "charge": "+1", "method": "Plane-wave PAW DFT in our DFT code, at Γ, in fixed periodic cells with one added atom of the guest. Many starts were proposed by a learned potential, and r²SCAN found every structure here, with a cutoff of 330 eV, coarse grids and a held total spin. Energies are single points at those structures, with a free spin and the program's search for lower electronic states, in r²SCAN, r²SCAN+rVV10 and PBEsol at 570 eV, and in HSE06 and DD-PBE0 at 510 eV. (The cutoffs are smooth, and the program's warnings quote their upper ends, 10% higher.) Another method may prefer another site, spin or path than r²SCAN's. DD-PBE0 is PBE0 with 1/ε∞ of exact exchange, here 0.44. A full shell with a wide gap was tested for a magnetic state only in r²SCAN. There is no spin–orbit coupling, and no thermal or zero-point term. A cell's highest filled and lowest empty Kohn–Sham levels are given where they lie at the guest, shifted for its images, which can put them outside the gap.", "cells": "The film is modelled by 5 periodic cells, with no surface, which were chosen from 12 for a low energy and a wide gap. Each was built from chosen groups, with no dangling bond, by Wooten, Winer and Weaire's bond switching on our own rough springs, at a chosen 1.75 g/cm³, so its chemistry is assumed, and a deposited film has more defects. The learned potential PET-MAD-S 1.6 then relaxed each, with or without a brief anneal, and kept whichever of 50 or more local disturbances lowered it, and r²SCAN+rVV10 relaxed it to zero stress. This record uses 3 of them.", "check_against_measurements": "This film and charge haven't been checked. In the method's main check, which it missed, singly charged ions' barriers in SiO₂ and As₂Se₃ were about a quarter too low. Six looser comparisons were from 56% too low to 31% too high, and four disputed or doubtful measurements were missed by factors of 2 to 9.", "known_errors": "Cells' barriers scatter by a median 21% of their mean. A missed chain leaves a barrier too high, and a missed site too low. Searched twice as hard from another seed, 11 barriers under 2.8 eV moved by a mean of 7% (37% at worst). Higher ones are usually too high: 11 moved by a mean of 12% (39% at worst), mostly downwards. The RPA, at r²SCAN's structures, differed from 113 full shells' barriers by a mean of 4%, and VASP's r²SCAN from 14 barriers by 1%. In cells four times as large, 9 barriers at charge +1 moved by a mean of 1.4%, and 3 other saddles weren't found again. Real films have rarer and deeper traps, and other defects, than a few small cells do.", "film_alone": {"atoms_in_a_cell": {"Si": 32, "C": 16, "O": 48, "H": 32}, "density_g_per_cm3": 1.85, "r²SCAN_permittivity_at_Γ_as_a_median_of_three_cells": {"static": 3.51, "optical": 2.25}, "gap_at_Γ_eV": {"r²SCAN": 5.6, "r²SCAN+rVV10": 5.43, "PBEsol": 5.04, "HSE06": 6.34, "DD-PBE0": 8.67}}, "definitions": "A cell's barrier is the highest top on the lowest chain of hops found that takes the guest from its lowest site to a site at least 10 Å away, and counts from the lowest site. The search, in r²SCAN, pulled the guest from the low sites in many directions, ran elastic bands between some of them, converged the saddles that mattered, and relaxed to both sides of each. The other methods were run only at the first site and r²SCAN's one or two highest tops, so they can miss their own highest. It's that atom's own barrier, with no field and no other defect. The charge is the whole cell's, and the barrier has no correction for its images. The film's strain energy is that of its atoms as they stand, with the guest taken away, over the untouched film. Its lasting change compares the last site with the first, each emptied and relaxed. Two of the film's atoms count as bonded up to 0.33 Å over their covalent radii's sum, unless both are Si, Ge, B or P and they share two or more N, O or C neighbours. A bond is listed as broken or made only if their distance also changes by over 0.5 Å, and a metal's contacts with metals, Si or Ge aren't listed.", "this_charge's_mean_energy_over_the_stablest_at_mid-gap_eV": {"r²SCAN": 0.1, "HSE06": 0.0}, "mean_barrier_eV": {"r²SCAN": 3.16, "r²SCAN+rVV10": 3.18, "PBEsol": 2.9, "HSE06": 3.07, "DD-PBE0": 3.17}, "methods_spread_percent_of_r²SCAN's": 9, "methods_agree_on_the_cells'_order": false, "rates": {"about": "log₁₀ of the rate a second of such a move, from each method's mean barrier, with an assumed prefactor of 10¹³ a second, no field, and the film and the charge unchanged. An error of 0.2 eV is 1.5 powers of ten at 400 °C.", "100 °C": {"r²SCAN": -29.7, "r²SCAN+rVV10": -29.9, "PBEsol": -26.2, "HSE06": -28.5, "DD-PBE0": -29.8, "r²SCAN's_slowest_and_fastest_cells": [-32.1, -26.0]}, "400 °C": {"r²SCAN": -10.7, "r²SCAN+rVV10": -10.8, "PBEsol": -8.7, "HSE06": -10.0, "DD-PBE0": -10.7, "r²SCAN's_slowest_and_fastest_cells": [-12.0, -8.6]}}, "by_cell": {"cell 1": {"search": "700 pulls (261 of them drawing together atoms of the film that had lost a bond) and 26 bands met 415 sites and 65 converged saddles, in 38,102 force calls, of which the last 3,186 gained little or nothing.", "barrier_eV": {"r²SCAN": 2.89, "r²SCAN+rVV10": 2.91, "PBEsol": 2.59, "HSE06": 2.72, "DD-PBE0": 2.84, "r²SCAN in VASP 6.6.1": 2.9}, "r²SCAN": {"lowest_site": {"film's_bonds_changed": {"broken": {"Si–O": 2}}, "neighbours_Å": "O 1.85, O 1.86, C 2.04, Si 2.48, O 2.65", "guest's_Bader_charge_e": 2.23, "cell's_moment_μB": 0, "highest_filled_level": {"over_the_film's_valence_edge_eV": -0.12}, "lowest_empty_level": {"over_the_film's_valence_edge_eV": 2.56, "share_on_the_guest": 0.57}, "film's_strain_energy_eV": 11.69, "atoms_within_3.6_Å_of_the_guest_xyz": "O -1.61 -0.29 -0.85; O 1.13 -1.16 0.93; C 1.22 1.20 -1.12; Si 1.35 -0.53 -2.00; H 2.12 1.22 -0.47; O -1.82 -0.31 1.89; O -1.81 2.16 1.18; Si 2.41 -2.20 0.86; Si -2.77 -1.17 -1.63; Si -2.81 1.01 1.71; H 2.75 -0.99 -1.83"}, "highest_top": {"distance_from_the_lowest_site_Å": 1.5, "film's_bonds_changed_since_then": {"broken": {"Si–H": 1, "Si–O": 1}, "made": {"Si–O": 1, "C–H": 1}}, "guest's_Bader_charge_e": 1.56, "cell's_moment_μB": 0, "highest_filled_level": {"over_the_film's_valence_edge_eV": 1.43, "share_on_the_guest": 0.55}, "lowest_empty_level": {"over_the_film's_valence_edge_eV": 3.02, "share_on_the_guest": 0.42}, "film's_strain_energy_eV": 7.39, "atoms_within_3.6_Å_of_the_guest_xyz": "O -0.90 1.49 0.64; O 1.51 -1.07 -0.84; O -0.92 -0.02 -1.98; Si 0.73 0.31 -2.36; Si -1.70 -1.25 1.50; H 0.35 -0.63 2.76; C -0.21 -1.57 2.64; H 1.31 2.51 -1.47; H 0.49 -2.28 2.18; Si -2.42 2.13 0.44; C 1.70 1.88 -2.28; Si 2.95 -1.85 -0.61; O -3.31 1.22 -0.55; O -2.67 -0.27 2.39"}, "hops": [{"neighbours_there_Å": "H 1.74, H 1.75, C 2.13, C 2.18, O 2.28, O 2.32", "guest_moves_Å": 4.9, "film's_largest_move_Å": 2.7, "lesser_sites_passed": 13}, {"neighbours_there_Å": "H 1.72, H 1.74, C 2.14, C 2.19, O 2.21, O 2.44", "guest_moves_Å": 0.1, "film's_largest_move_Å": 2.8}, {"neighbours_at_the_top_Å": "H 1.75, H 1.83, C 1.94, H 2.02, O 2.25, O 2.36", "neighbours_there_Å": "H 1.73, H 1.75, C 1.89, O 2.04, O 2.77, O 2.94", "guest_moves_Å": 3.4, "film's_largest_move_Å": 4.5, "lesser_sites_passed": 2}, {"neighbours_at_the_top_Å": "H 1.73, C 2.11, O 2.21, O 2.26, H 2.40, O 2.96", "neighbours_there_Å": "H 1.72, H 1.73, O 2.11, C 2.15, C 2.22, O 2.34", "guest_moves_Å": 2.2, "film's_largest_move_Å": 2.1, "lesser_sites_passed": 5}, {"neighbours_at_the_top_Å": "H 1.75, H 1.97, O 2.11, O 2.12, C 2.22, O 2.44", "neighbours_there_Å": "H 1.71, H 1.72, C 2.21, O 2.25, O 2.26, C 2.29", "guest_moves_Å": 2.0, "film's_largest_move_Å": 4.4, "lesser_sites_passed": 4}, {"top_is": "the highest point of a pull or a band, as no saddle converged", "neighbours_at_the_top_Å": "H 1.75, C 2.15, H 2.17, O 2.22, O 2.26", "neighbours_there_Å": "H 1.74, C 2.11, O 2.16, O 2.17, H 2.53", "guest_moves_Å": 1.1, "film's_largest_move_Å": 2.1}], "film's_bonds_changed_at_the_end": {"broken": {"Si–H": 1, "C–H": 4}, "made": {"Si–O": 2, "C–H": 4}}, "lasting_change_in_the_film_eV": 0.0}}, "cell 2": {"search": "10 paths that a learned potential proposed, 634 pulls (262 of them drawing together atoms of the film that had lost a bond) and 26 bands met 435 sites and 67 converged saddles, in 40,779 force calls, of which the last 14,469 gained little or nothing.", "barrier_eV": {"r²SCAN": 3.34, "r²SCAN+rVV10": 3.36, "PBEsol": 3.18, "HSE06": 3.17, "DD-PBE0": 3.03}, "r²SCAN": {"lowest_site": {"neighbours_Å": "H 1.74, O 1.84, C 2.13, O 2.14, O 2.48, Si 2.51", "guest's_Bader_charge_e": 2.25, "cell's_moment_μB": 0, "highest_filled_level": {"over_the_film's_valence_edge_eV": -0.46, "share_on_the_guest": 0.26}, "lowest_empty_level": {"over_the_film's_valence_edge_eV": 2.46, "share_on_the_guest": 0.43}, "film's_strain_energy_eV": 10.57}, "highest_top": {"distance_from_the_lowest_site_Å": 4.5, "film's_bonds_changed_since_then": {"made": {"Si–O": 1}}, "neighbours_Å": "H 1.78, H 1.98, O 2.06, O 2.11, C 2.25, O 2.65", "guest's_Bader_charge_e": 1.76, "cell's_moment_μB": 0.0, "guest's_Hirshfeld_moment_μB": 0.03, "highest_filled_level": {"over_the_film's_valence_edge_eV": 1.44, "share_on_the_guest": 0.58}, "lowest_empty_level": {"over_the_film's_valence_edge_eV": 3.0, "share_on_the_guest": 0.58}, "film's_strain_energy_eV": 7.12}, "hops": [{"top_eV": 2.25, "top_is": "the highest point of a pull or a band, as no saddle converged", "next_site_eV": 0.0, "neighbours_there_Å": "H 1.74, O 1.84, C 2.12, O 2.14, O 2.50, Si 2.51", "guest_moves_Å": 0.0, "film's_largest_move_Å": 0.8, "lesser_sites_passed": 1}, {"top_eV": 2.07, "top_is": "the highest point of a pull or a band, as no saddle converged", "neighbours_at_the_top_Å": "H 1.77, O 2.02, O 2.04, C 2.27", "next_site_eV": 1.85, "neighbours_there_Å": "H 1.77, O 1.84, O 2.07, C 2.17, Si 2.52, O 2.64", "guest_moves_Å": 4.2, "film's_largest_move_Å": 4.6, "lesser_sites_passed": 4}, {"top_eV": 3.34, "neighbours_at_the_top_Å": "H 1.78, H 1.98, O 2.06, O 2.11, C 2.25, O 2.65", "next_site_eV": 0.98, "neighbours_there_Å": "H 1.72, H 1.76, O 2.13, C 2.18, C 2.24, O 2.26", "guest_moves_Å": 1.2, "film's_largest_move_Å": 4.3}, {"top_eV": 2.87, "neighbours_at_the_top_Å": "H 1.73, C 2.12, O 2.35, O 2.36, O 2.86", "next_site_eV": 1.58, "neighbours_there_Å": "H 1.70, H 1.72, O 2.14, C 2.22, C 2.25, O 2.51", "guest_moves_Å": 3.6, "film's_largest_move_Å": 3.0, "lesser_sites_passed": 4}, {"top_eV": 2.87, "neighbours_at_the_top_Å": "H 1.72, H 1.84, O 2.12, C 2.15, O 2.52", "next_site_eV": 1.37, "guest_moves_Å": 1.3, "film's_largest_move_Å": 2.9, "lesser_sites_passed": 1}, {"top_eV": 2.32, "neighbours_at_the_top_Å": "H 1.75, C 2.02, O 2.10, O 2.28, O 2.64", "neighbours_there_Å": "H 1.74, O 2.04, C 2.10, O 2.25", "guest_moves_Å": 2.1, "film's_largest_move_Å": 4.1, "lesser_sites_passed": 2}], "film's_bonds_changed_at_the_end": {"broken": {"C–H": 2}, "made": {"Si–O": 1, "C–H": 2}}, "lasting_change_in_the_film_eV": 0.0}}, "cell 3": {"search": "1136 pulls (440 of them drawing together atoms of the film that had lost a bond) and 21 bands met 619 sites and 54 converged saddles, in 54,627 force calls, of which the last 14,700 gained little or nothing.", "barrier_eV": {"r²SCAN": 3.24, "r²SCAN+rVV10": 3.27, "PBEsol": 2.93, "HSE06": 3.33, "DD-PBE0": 3.65}, "r²SCAN": {"lowest_site": {"neighbours_Å": "H 1.74, O 1.93, C 2.11, O 2.16, O 2.35, Si 2.67", "guest's_Bader_charge_e": 2.21, "cell's_moment_μB": 0, "highest_filled_level": {"over_the_film's_valence_edge_eV": 0.18, "share_on_the_guest": 0.28}, "lowest_empty_level": {"over_the_film's_valence_edge_eV": 2.56, "share_on_the_guest": 0.56}, "film's_strain_energy_eV": 10.52}, "highest_top": {"distance_from_the_lowest_site_Å": 3.2, "film's_bonds_changed_since_then": {"broken": {"Si–C": 1, "C–H": 3}, "made": {"Si–O": 1, "C–H": 2}}, "neighbours_Å": "H 1.75, H 1.76, C 2.03, C 2.07, H 2.11", "guest's_Bader_charge_e": 1.86, "cell's_moment_μB": 0, "highest_filled_level": {"over_the_film's_valence_edge_eV": -0.28, "share_on_the_guest": 0.27}, "lowest_empty_level": {"over_the_film's_valence_edge_eV": 2.51, "share_on_the_guest": 0.48}, "film's_strain_energy_eV": 10.68}, "hops": [{"neighbours_at_the_top_Å": "H 1.77, H 1.90, C 1.96, H 2.28, O 2.83, Si 2.83", "neighbours_there_Å": "H 1.73, H 1.74, O 2.11, C 2.12, C 2.12", "guest_moves_Å": 1.9, "film's_largest_move_Å": 4.9, "lesser_sites_passed": 4}, {"neighbours_at_the_top_Å": "H 1.76, H 1.84, H 2.01, C 2.09", "guest_moves_Å": 1.5, "film's_largest_move_Å": 3.2, "lesser_sites_passed": 2}, {"neighbours_at_the_top_Å": "H 1.75, H 1.76, C 2.03, C 2.07, H 2.11", "guest_moves_Å": 2.9, "film's_largest_move_Å": 3.5, "lesser_sites_passed": 3}, {"neighbours_at_the_top_Å": "O 1.80, O 2.12, O 2.47, Si 2.53", "guest_moves_Å": 4.0, "film's_largest_move_Å": 2.2, "lesser_sites_passed": 6}, {"top_is": "the highest point of a pull or a band, as no saddle converged", "neighbours_at_the_top_Å": "O 1.84, O 2.20, O 2.24, H 2.48, Si 2.50, O 2.52, Si 2.54", "neighbours_there_Å": "O 1.88, O 1.89, O 2.16, Si 2.55, Si 2.69", "guest_moves_Å": 1.1, "film's_largest_move_Å": 2.2, "lesser_sites_passed": 6}, {"neighbours_at_the_top_Å": "H 1.71, O 1.88, O 1.88, O 2.15, C 2.24, O 2.30", "neighbours_there_Å": "H 1.72, O 1.88, O 1.89, O 2.17, C 2.24, O 2.27", "guest_moves_Å": 3.3, "film's_largest_move_Å": 2.3, "lesser_sites_passed": 4}], "film's_bonds_changed_at_the_end": {"broken": {"Si–O": 2, "C–H": 1}, "made": {"Si–O": 1, "C–H": 1}}, "lasting_change_in_the_film_eV": 0.0}}}, "doubts": ["Some of these results are doubtful; see the notes after them."], "notes_on_the_results": {"doubts": ["At the highest top in cell 2, the state in DD-PBE0 has a moment of about 2 μB, but the structure was found with 0.", "In cell 2 the guest leaves the film damaged, so a lower way probably exists, which may be a collective one."]}, "run_times": ["further relaxations at one charge, in r²SCAN at the searches' cutoff, in our DFT code, 3 runs (129 atoms): 135 to 164 s each on one H100.", "a stretch of the search for hops, in r²SCAN at the searches' cutoff, in our DFT code, 10 runs (129 atoms): 442 to 4,220 s each on one H100.", "searches for saddles and their ends with a learned potential, and not DFT, 6 runs (129 atoms): 861 to 1,075 s each on one shared H100.", "bands that could complete a lower chain, in r²SCAN at the searches' cutoff, in our DFT code (129 atoms): 108 s on one H100.", "single points in r²SCAN, with the search for lower states, in our DFT code, 10 runs (128 to 129 atoms): 165 to 1,837 s each on 8 vCPUs (AMD EPYC 9755).", "single points in r²SCAN, then r²SCAN+rVV10, then PBEsol, with the search for lower states, in our DFT code, 7 runs (129 atoms): 270 to 717 s each on 8 vCPUs (AMD EPYC 9755).", "single points in HSE06, then DD-PBE0, with the search for lower states, in our DFT code, 7 runs (129 atoms): 33 to 105 s each on one H100.", "relaxations of the film with the guest taken out, in r²SCAN at the searches' cutoff, in our DFT code, 3 runs (128 atoms): 409 to 729 s each on 4 vCPUs (AMD EPYC 9755).", "saddles from proposed paths, in r²SCAN at the searches' cutoff, in our DFT code (129 atoms): 467 s on one H100."]}